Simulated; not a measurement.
{"formula": "GdIn3", "space_group": "Pm-3m", "property": "relaxed structure and ground state", "method": {"name": "r²SCAN", "program": "ABINIT 10.8.3", "in_general": "The crystal is relaxed with density functional theory in ABINIT, a plane-wave PAW code, using r²SCAN, a meta-GGA functional, with spin. DFT starts from a learned potential's guess (PET-MAD or PET-OMat) where that lies near the starting structure, and from the starting structure too where the guess goes far. A few collinear magnetic orders are tried wherever a moment survives, and the relaxation keeps the starting symmetry unless such an order lowers it. All this is at 0 K, for perfectly ordered crystals, without zero-point energy, spin–orbit coupling, a Hubbard U or long-range dispersion forces. ABINIT's PAW files are the JTH set, which was made with PBE."}, "structure": {"cell": {"a": 4.643}, "sites": [["Gd", "1a", 0, 0, 0], ["In", "3c", 0, 0.5, 0.5]], "relaxed_in": "r²SCAN", "starting_structure": "a calculated one from the Materials Project", "before_relaxation": {"space_group": "Pm-3m", "cell": {"a": 4.639}, "sites": [["Gd", "1a", 0, 0, 0], ["In", "3c", 0, 0.5, 0.5]]}}, "values": {"volume_Å3_per_atom": 25.02, "density_g_per_cm3": 8.33, "formation_energy_eV_per_atom": -0.523, "band_gap_eV": 0.0, "magnetic_order": "antiferromagnetic", "net_spin_moment_μB_per_formula_unit": 0.0, "largest_atomic_spin_moment_μB": 7.19}, "notes_on_the_results": {"notes": ["Relaxed GdIn₃: space group Pm-3m, 4 atoms in the primitive cell, 25.02 Å³ per atom, 8.33 g/cm³", "Neighbours: Gd has 12 In at 3.28 Å [cuboctahedron]. In has 4 Gd at 3.28 Å and 8 In at 3.28 Å [cuboctahedron].", "Formation energy: −0.523 eV per atom, from ferromagnetic hcp Gd (space group P6_3/mmc) and fcc In (space group Fm-3m).", "Magnetism: antiferromagnetic, with no net moment. Spins are opposed in 1/3 of the Gd–Gd pairs at 4.64 Å and in 2/3 at 6.57 Å. The spins form alternating (100) layers, 4.6 Å apart. The moments within atomic spheres, whose radii are about 0.4 of each atom's shortest bond and so grow with it, are Gd ±7.19 μB.", "This is the lowest state found from four collinear starts. On the structure relaxed from parallel spins, rougher runs with fewer k-points give the states these energies in meV per Gd, by the share of Gd–Gd pairs that are opposed: this order (1/3 at 4.64 Å), −26; all at 4.64 Å, −13.9; parallel, 0; 2/3 at 4.64 Å (2.0 to 7.2 μB on Gd), +2152. With the full k-points, and relaxed only where that promised a gain, this state lies 31 meV per Gd below parallel spins. Relaxing this order promised next to no gain, so its structure is the one to which the parallel start relaxed.", "Band gap (r²SCAN): none, so it is a metal. The density of states at the Fermi level, averaged over about 0.1 eV, is 0.43 per eV per atom."]}, "run_times": {"this_calculation": ["ABINIT, r²SCAN single point, 6 runs (spin-polarised): from 83 s (4 atoms, 54 k-points, light settings) to 88 min (8 atoms, 128 k-points, light settings) on 16 vCPUs, summing to 1.9 h.", "The learned potential PET-OMat, finite-difference Hessian to precondition DFT's relaxation, 2 runs (4 atoms): 8 to 10 s each on 4 vCPUs (AMD EPYC).", "ABINIT, r²SCAN relaxation, 2 runs (4 atoms, spin-polarised, 3 steps): 5.5 min (256 k-points) and 12 min (1,024 k-points) on 16 vCPUs.", "ABINIT, r²SCAN single point with band energies (8 atoms, 216 k-points, bands at 65 k-points, spin-polarised): 12 min on 16 vCPUs (AMD EPYC).", "Together these used 39 vCPU-hours."]}}